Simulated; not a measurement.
{"formula": "BaZn2Ga2", "space_group": "I4/mmm", "property": "optical response and colour of a metal", "method": {"name": "r²SCAN", "program": "dft", "known_error": "In our tests on 21 metals, its reflectance near 633 nm missed the measured one by 4 percentage points in the median, but by 19 to 28 in copper, TiN and AuAl₂, and in an earlier test by 38 in VN."}, "notes": ["The spectrum is that of independent particles, without local fields or spin–orbit coupling. The free electrons' damping isn't calculated, but taken as 0.1 eV. The transitions between bands are smeared by 0.1 eV, and their lifetimes, which would smooth peaks and dips, are left out.", "A reflectance is a flat surface's at normal incidence, and the colour is that of its mirror reflection in daylight. They and ε are means over polarisations. The film is free-standing and has that mean ε, and the sunlight is AM1.5G. The sphere is far smaller than the wavelength, and a value for a range is a mean over photon energy. The dip is the lowest clear local minimum from 390 to 750 nm, and its place is only rough.", "The lowest plasmon is taken as the first energy at which ε₁ rises through zero with an ε₂ under 2, or under 5 if that zero is sharp. The strongest peak of energy loss can lie far higher. Over 8 eV ε₁ often grazes zero, so the plasmon can be many eV wide, and another zero could have counted. Its energy hasn't been tested against measurement."], "values": {"unscreened_plasma_energy_of_free_electrons_eV": 5.42, "polarisation_of_plasmon_and_onset": "none, as they are those of the mean ε", "lowest_plasmon_eV": 11.49, "interband_onset_eV": null, "reflectance_percent": {"450 nm": 54, "550 nm": 54, "633 nm": 47, "650 nm": 44}, "permittivity_at_633_nm": {"ε1": 6.7, "ε2": 17}, "dip_in_reflectance": {"wavelength_nm": 680, "reflectance_percent": 42}, "interband_ε2": {"0.5 eV": 34, "0.75 eV": 22, "1 eV": 17, "1.25 eV": 16, "1.5 eV": 16, "2 eV": 18, "3 eV": 14, "5 eV": 5.3}, "colour_CIELAB": {"L*": 78, "a*": -4, "b*": -2, "C*": 4}, "sunlight_absorbed_by_an_opaque_piece_percent": 41, "daylight_through_a_10_nm_film_percent": 22, "width_of_hyperbolic_range_eV": 0.0, "absorption_of_a_small_sphere_in_water_um2_per_um3": {"400 to 700 nm": 15, "700 to 1350 nm": 8.1}, "mean_interband_ε2_from_800_to_2500_nm": 20}, "structure": {"cell": {"a": 4.5, "c": 10.816}, "sites": [["Ba", "2a", 0, 0, 0], ["Zn", "4d", 0, 0.5, 0.25], ["Ga", "4e", 0, 0, 0.3759]], "relaxed_in": "r²SCAN", "starting_structure": "a calculated one from the Open Quantum Materials Database"}, "ground_state": {"method": "r²SCAN", "program": "dft", "energy_above_hull_meV_per_atom": 20, "magnetic_order": "none"}, "notes_on_the_results": {"notes": ["The free electrons' plasma energy is 5.42 eV (5.4 across c and 5.5 along c). The mean ε₁ first rises through zero at 1.73 eV, but with an ε₂ of 12 that is too damped to count as a plasmon. The lowest zero that is sharp, or has little loss, is the plasmon at 11.49 eV.", "Up to 8 eV, the mean ε₂ of the transitions between bands has a local peak of 21 at 2.2 eV. It is already over 1 at 0.3 eV, the lowest energy that is looked at, so no onset is given. A clear window, in which it stays under 1 just above the plasmon, is looked for only where the plasmon lies under 5 eV.", "At 633 nm, depending on the polarisation, it reflects 48% across c and 44% along c, a contrast of 3 points by the unrounded values.", "Between 0.5 and 5 eV, a small sphere of it in water absorbs with its most prominent peak at 1.72 eV, where its cross-section for each volume is 15 μm² per μm³ and ε is −0.60 + 8.8i. By 5 eV that cross-section has risen further, to 101. The sphere's plasmon needs ε₁ near −3.5 and a small ε₂.", "From 3.30 eV to 3.44 eV, ε₁ is negative for one polarisation and positive for another, and that is the widest of several such stretches. But to count as hyperbolic it has to be larger in size than ε₂ in both, and no such range is 0.05 eV wide. Within that stretch it comes nearest at 3.36 eV, where ε is −5.4 + 14i across c and 1.2 + 12i along c."]}, "run_times": {"this_property": ["r²SCAN single point with independent-particle optics (5 atoms, 576 k-points, 68 bands, k·p interpolation between the k-points): 66 s on 4 vCPUs (Intel Xeon)."]}}